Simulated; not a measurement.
{"formula": "Cr(SO4)2Br", "space_group": "C2/m", "property": "band gap", "method": {"name": "HSE06, without phonons or spin–orbit coupling", "program": "dft", "known_error": "In our tests on 44 magnetic insulators of 3d metals, HSE06 missed the measured gap, mostly an edge of absorption, by 0.7 eV on average, and was usually too wide."}, "notes": ["Whether the gap is direct is judged in the zone of the magnetic cell, which is twice as large as the crystal's primitive cell and folds its bands.", "HSE06 can hold up moments and open a false gap in a compound that is really a metal, as many with one d electron or a mixed valence are.", "The remaining notes are on the crystal's structure and ground state.", "r²SCAN+U+rVV10 can choose the wrong magnetic order, or give one to a crystal that really has none."], "caution": "The crystal's structure or ground state is in some doubt; see the notes after the results.", "structure": {"cell": {"a": 7.997, "b": 5.08, "c": 9.331, "beta": 119.21}, "sites": [["Cr", "2a", 0, 0, 0], ["S", "4i", 0.4617, 0, 0.1849], ["Br", "2c", 0, 0, 0.5], ["O", "4i", 0.2643, 0, 0.0446], ["O", "4i", 0.4735, 0, 0.3445], ["O", "8j", 0.0636, 0.2647, 0.1688]], "relaxed_in": "r²SCAN+U+rVV10 (U = 1 eV on Cr)", "starting_structure": "a calculated one from the Alexandria database"}, "values": {"band_gap_eV": 0.13, "gap_type": "indirect", "least_direct_gap_eV": 0.31, "sizes_of_the_largest_moments_within_atomic_spheres_μB": {"Cr": 2.4, "Br": 1.29, "O": 0.14}}, "ground_state": {"method": "r²SCAN+U+rVV10", "program": "dft", "energy_above_hull_meV_per_atom": 124, "band_gap_eV": 0.0, "magnetic_order": "antiferromagnetic"}, "notes_on_the_results": {"notes": ["The remaining notes are on the crystal's structure and ground state.", "The crystal's relaxation moved far from the starting structure.", "Another structure of this formula, one from Alexandria in space group P-1, lies 113 meV per atom below the crystal.", "The ground state's Fermi level lies about 0.4 eV below a gap of about 0.4 eV, with 2 holes between them for every 24 atoms.", "The crystal comes out as a metal with its U, which suits insulators: a U favours moments, and an order of charges or orbitals that would open a gap can be missed."]}, "run_times": {"this_property": ["HSE06 single point with band energies, 2 runs (24 atoms, 48 k-points, spin-polarised): 57 s (bands at 5 k-points) and 59 s (bands at 10 k-points) on 16 vCPUs (AMD EPYC).", "HSE06 single point with band energies (24 atoms, 48 k-points, bands at 10 k-points, spin-polarised): 55 s on 32 vCPUs (AMD EPYC).", "PBEsol+U single point, 2 runs (24 atoms, 9 k-points, spin-polarised): 10 to 11 s each on 4 vCPUs (Intel Xeon).", "PBEsol+U search for the lowest filling of the orbitals (24 atoms, 9 k-points, spin-polarised, light settings): 49 s on 4 vCPUs (Intel Xeon).", "Together these used 65 vCPU-minutes."]}}